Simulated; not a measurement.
{"formula": "GdYO3", "space_group": "Pnma", "property": "altermagnetism and spin splitting", "method": {"name": "r²SCAN", "program": "dft", "known_error": "Its classing of a given order agreed with a second analysis for all 137 antiferromagnets in our tests, and r²SCAN overstated the largest splitting by 40% in the one metal that we set against photoemission (Yang et al., arXiv:2405.12575)."}, "notes": ["A mean splitting is over a k-mesh with points where symmetry allows no splitting, which in our tests made it typically 5% too low, and can hide most of a small one.", "The search can miss an order that alternates from cell to cell, which would be no altermagnet. In our tests on 166 altermagnets that such a search had put below all other sorts of order, a missed one cut that lead by over 25% in a quarter of them, and lay below the altermagnet in two.", "The remaining notes are on the crystal's structure and ground state.", "The gap in r²SCAN is typically 20 to 30% too narrow, by our tests.", "r²SCAN can choose the wrong magnetic order, or give one to a crystal that really has none."], "caution": "Some of these results are doubtful; see the notes after them.", "structure": {"cell": {"a": 5.935, "b": 8.651, "c": 5.685}, "sites": [["Y", "4c", 0.0511, 0.25, 0.4763], ["Gd", "4a", 0, 0, 0], ["O", "4c", 0.4067, 0.25, 0.6604], ["O", "8d", 0.1905, 0.5881, 0.6876]], "relaxed_in": "r²SCAN", "starting_structure": "a guess, made by putting other elements into a known structure and scaling its cell"}, "values": {"is_altermagnet": true, "largest_spin_moment_within_a_sphere_μB": 6.82, "wave_type": "d", "mean_splitting_in_the_top_1_eV_of_filled_states_eV": 0.017, "mean_splitting_in_the_bottom_1_eV_of_empty_states_eV": 0.009, "largest_splitting_in_those_filled_states_eV": 0.131, "is_clearly_below_other_sorts_of_order": false, "best_other_order_less_best_altermagnet_meV_per_magnetic_atom": 0.1}, "ground_state": {"method": "r²SCAN", "program": "dft", "energy_above_hull_meV_per_atom": 132, "magnetic_order": "antiferromagnetic"}, "notes_on_the_results": {"notes": ["In the calculated order, spins are opposed in all of the Gd–Gd pairs at 4.11 Å and in all at 4.33 Å. The real crystal's pattern can be another.", "It is an altermagnet, of d-wave type. No translation or inversion takes one spin's atoms to the other's, but a twofold screw rotation does. So the two spins' bands are split, with a sign that changes across two surfaces through Γ. Of the orders that were searched, the best that isn't an altermagnet lies within 0.5 meV per Gd of it, which is too close to rank. That compares the best order of each sort on the structure and k-points of the search's rougher runs, and so leaves out what each gains by relaxing. Some planes of its magnetic atoms lie 4.3 Å apart, and with the spins reversed in every other period across those it would be no altermagnet. With no atom moved, that order lies within 0.5 meV per Gd of it, which is too close to rank. The energy that is given for the best other order counts that one too.", "The splittings leave out spin–orbit coupling, and are between each band and the same band of the other spin at its k-point. The largest splitting found in the top 1 eV of the filled states is 0.13 eV, between −0.45 and −0.32 eV from the valence top, at a point near k = (0, 0.25, 0.2). Bands are paired in order of energy, which understates a splitting where they cross. Here k is in the reciprocal axes of the conventional cell.", "The remaining notes are on the crystal's structure and ground state.", "Another structure of this formula, one built by analogy with a form of GdErO₃, in space group C2, lies 128 meV per atom below the crystal."]}, "run_times": {"this_property": ["r²SCAN single point (20 atoms, 36 k-points, spin-polarised): 47 s on 4 vCPUs (AMD EPYC).", "r²SCAN single point (40 atoms, 18 k-points, spin-polarised): 33 s on 16 vCPUs (AMD EPYC).", "Together these used 12 vCPU-minutes."]}}